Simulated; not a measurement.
{"formula": "MoNi12Ga3", "space_group": "P4/mmm", "property": "orbital make-up of the electronic states", "method": {"name": "r²SCAN, with Löwdin's projections of the states", "program": "our DFT code", "known_error": "In our tests on 61 crystals, our DFT code and VASP agreed within 0.05 eV on a centre and 1 point on a share nine times in ten, but another choice of orbitals often changes a share by 10 to 60% of itself, and typically moves a centre by 0.1 eV, or by 0.3 for an early metal's d and 0.7 for a metal's p."}, "notes": ["Our DFT code projects the states on free atoms' orbitals, made orthogonal by Löwdin's method, and our own script averages over energy, so counts and shares are approximate.", "A shell's centre is the mean energy of the middle 80% of its filled states, over all its element's atoms, and its marks are the means around their 10% and 90% points. Its count includes its share of the bonds, so a formally empty shell has one too.", "Energies are from the Fermi level, and states are counted down to −12 eV, or −17 for Mo 4d, Ga 4s and Ga 4p. A shell may have gaps between its marks, so its centre is a mean and needn't be a level. Weight in a distant band can pull a mark far out, and the centre too.", "Densities of states are of both spins, and are converged to about 5%, except beside narrow peaks and in dips. Those at the Fermi level are averaged over about 0.1 eV, so beside a steep edge they take in its tail.", "The rest of the states lies in shells that aren't named, such as most elements' outer s, or in no orbital, as between the atoms. Most metals' empty p shells aren't projected on, so their neighbours' counts and shares take in part of that weight."], "caution": "The crystal's structure or ground state is in some doubt; see the notes after the results.", "structure": {"cell": {"a": 3.557, "c": 14.146}, "sites": [["Mo", "1a", 0, 0, 0], ["Ni", "1c", 0.5, 0.5, 0], ["Ni", "1d", 0.5, 0.5, 0.5], ["Ni", "2h", 0.5, 0.5, 0.2504], ["Ni", "4i", 0, 0.5, 0.1251], ["Ni", "4i", 0, 0.5, 0.3764], ["Ga", "1b", 0, 0, 0.5], ["Ga", "2g", 0, 0, 0.2551]], "relaxed_in": "r²SCAN", "starting_structure": "a calculated one from the Alexandria database"}, "values": {"filled_shells": {"Mo 4d": {"electrons_per_atom": 5.3, "centre_eV": -3.9, "lower_mark_eV": -5.7, "upper_mark_eV": -1.3}, "Ni 3d": {"electrons_per_atom": 8.8, "centre_eV": -2.1, "lower_mark_eV": -4.0, "upper_mark_eV": -0.7}, "Ga 4s": {"electrons_per_atom": 1.3, "centre_eV": -7.54, "lower_mark_eV": -9.9, "upper_mark_eV": -2.5}, "Ga 4p": {"electrons_per_atom": 2.5, "centre_eV": -4.37, "lower_mark_eV": -7.5, "upper_mark_eV": -1.9}}, "states_at_the_fermi_level_per_eV_per_atom": 0.44, "mean_states_per_eV_per_atom_in_ranges_from_the_fermi_level": {"−1.5 to 0 eV": 1.72, "−0.3 to 0 eV": 0.54, "0 to 0.3 eV": 0.56, "0 to 1.5 eV": 0.61}, "shares_at_the_fermi_level_percent": {"Ni 3d": 80, "Mo 4d": 11, "Ga 4p": 4, "Ga 4s": 1, "the rest": 4}, "states_at_the_fermi_level_per_eV_per_atom_of_its_element": {"Mo 4d": 0.76, "Ni 3d": 0.46, "Ga 4s": 0.029, "Ga 4p": 0.1}}, "ground_state": {"method": "r²SCAN", "program": "our DFT code", "energy_above_hull_meV_per_atom": 0, "magnetic_order": "ferromagnetic", "kind_of_order_is_decided_in_this_method": false}, "notes_on_the_results": {"notes": ["Within 1.5 eV of the Fermi level the density of states, per eV and atom and averaged over about 0.1 eV, is highest (2.60) at −1.25 eV. Within 1.5 eV of the Fermi level it is lowest (0.33) at the upper end of that range.", "The remaining notes are on the crystal's structure and ground state.", "The magnetic order is undecided, since the lowest states are too close to rank with confidence. DFT often gives a metal weak moments that the real one lacks, so this one's may not be real."]}, "run_times": {"this_property": ["Our DFT code, r²SCAN single point with density of states (16 atoms, 300 k-points, 1,620-point k-mesh for the density of states, spin-polarised): 74 s on 16 vCPUs (AMD EPYC)."]}}